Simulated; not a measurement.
{"formula": "NaCuIn2Te4", "space_group": "I-4", "property": "orbital make-up of the electronic states", "method": {"name": "r²SCAN+rVV10, with Löwdin's projections of the states", "program": "our DFT code", "known_error": "In our tests on 61 crystals, our DFT code and VASP agreed within 0.05 eV on a centre and 1 point on a share nine times in ten, but another choice of orbitals often changes a share by 10 to 60% of itself, and typically moves a centre by 0.1 eV, or by 0.3 for an early metal's d and 0.7 for a metal's p."}, "notes": ["Our DFT code projects the states on free atoms' orbitals, made orthogonal by Löwdin's method, and our own script averages over energy, so counts and shares are approximate.", "A shell's centre is the mean energy of the middle 80% of its filled states, over all its element's atoms, and its marks are the means around their 10% and 90% points. Its count includes its share of the bonds, so a formally empty shell has one too.", "Energies are from the valence-band top, and states are counted down to −12 eV, or −17 for In 5s, In 5p, Te 5s and Te 5p. A shell may have gaps between its marks, so its centre is a mean and needn't be a level. Weight in a distant band can pull a mark far out, and the centre too.", "The shares of the highest filled and the lowest empty state are means over any states that are degenerate with them. Those within 0.3 eV can differ, since a flatter band nearby can outweigh that state.", "The rest of the states lies in shells that aren't named, such as most elements' outer s, or in no orbital, as between the atoms. Most metals' empty p shells aren't projected on, so their neighbours' counts and shares take in part of that weight.", "These states are calculated without spin–orbit coupling, which would split In 5p and Te 5p.", "The remaining notes are on the crystal's structure and ground state.", "r²SCAN+rVV10 puts Cu's and Ag's filled d levels too high, so such a compound's gap is typically 0.6 to 1.1 eV too narrow, and can close.", "With spin–orbit coupling a gap in r²SCAN+rVV10 is usually too narrow, so it needn't be nearer the real one than the gap without."], "structure": {"cell": {"a": 6.458, "c": 12.81}, "sites": [["Na", "2a", 0, 0, 0], ["Cu", "2c", 0, 0.5, 0.25], ["In", "2b", 0, 0, 0.5], ["In", "2d", 0, 0.5, 0.75], ["Te", "8g", 0.2252, 0.2557, 0.364]], "relaxed_in": "r²SCAN+rVV10", "starting_structure": "a calculated one from the Open Quantum Materials Database"}, "values": {"filled_shells": {"Cu 3d": {"electrons_per_atom": 9.8, "centre_eV": -1.74, "lower_mark_eV": -2.8, "upper_mark_eV": -0.6}, "In 5s": {"electrons_per_atom": 1.1, "centre_eV": -6.06, "lower_mark_eV": -11.3, "upper_mark_eV": -3.6}, "In 5p": {"electrons_per_atom": 1.7, "centre_eV": null, "lower_mark_eV": null, "upper_mark_eV": -1.3}, "Te 5s": {"electrons_per_atom": 1.7, "centre_eV": -10.96, "lower_mark_eV": -11.6, "upper_mark_eV": -8.3}, "Te 5p": {"electrons_per_atom": 4.6, "centre_eV": -2.35, "lower_mark_eV": -4.7, "upper_mark_eV": -0.6}}, "shares_within_0.3_eV_of_the_valence_band_top_percent": {"Te 5p": 66, "Cu 3d": 28, "In 5p": 2, "Te 5s": 1, "the rest": 2}, "shares_within_0.3_eV_of_the_conduction_band_bottom_percent": {"Te 5p": 33, "In 5s": 29, "Te 5s": 16, "Cu 3d": 3, "the rest": 18}, "shares_of_the_highest_filled_state_percent": {"Te 5p": 69, "Cu 3d": 27, "Te 5s": 1, "the rest": 2}, "shares_of_the_lowest_empty_state_percent": {"In 5s": 31, "Te 5p": 24, "Te 5s": 20, "Cu 3d": 2, "the rest": 22}}, "ground_state": {"method": "r²SCAN+rVV10", "program": "our DFT code", "energy_above_hull_meV_per_atom": 49, "magnetic_order": "none"}, "notes_on_the_results": {"notes": ["Part of In 5p lies far down, among the s bands, which pull its lower mark down to −11.0 eV, and can pull its centre too, which comes out at −4.40 eV, so neither is given as a value."]}, "run_times": {"this_property": ["Our DFT code, r²SCAN+rVV10 single point with density of states (8 atoms, 5×5×5 k-mesh, 10×10×10 k-mesh for the density of states): 46 s on 16 vCPUs (Intel Xeon)."]}}